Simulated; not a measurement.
{"formula": "Na2PuZrTe4", "space_group": "P2/m", "property": "orbital make-up of the electronic states", "method": {"name": "r²SCAN+rVV10, with Löwdin's projections of the states", "program": "our DFT code", "known_error": "In our tests on 61 crystals, our DFT code and VASP agreed within 0.05 eV on a centre and 1 point on a share nine times in ten, but another choice of orbitals often changes a share by 10 to 60% of itself, and typically moves a centre by 0.1 eV, or by 0.3 for an early metal's d and 0.7 for a metal's p."}, "notes": ["Our DFT code projects the states on free atoms' orbitals, made orthogonal by Löwdin's method, and our own script averages over energy, so counts and shares are approximate.", "A shell's centre is the mean energy of the middle 80% of its filled states, over all its element's atoms, and its marks are the means around their 10% and 90% points. Its count includes its share of the bonds, so a formally empty shell has one too.", "Energies are from the Fermi level, and states are counted down to −12 eV, or −17 for Pu 6d, Zr 4d, Te 5s and Te 5p. A shell may have gaps between its marks, so its centre is a mean and needn't be a level. Weight in a distant band can pull a mark far out, and the centre too.", "In reality the 5f states of Pu are much changed by spin–orbit coupling and by correlation, which are left out, so their figures are only a rough guide.", "Densities of states are of both spins, and are converged to about 5%, except beside narrow peaks and in dips. Those at the Fermi level are averaged over about 0.1 eV, so beside a steep edge they take in its tail.", "The rest of the states lies in shells that aren't named, such as most elements' outer s, or in no orbital, as between the atoms. Most metals' empty p shells aren't projected on, so their neighbours' counts and shares take in part of that weight.", "The d shell of Pu is wide enough to take in part of the neighbours' states, so its weight in the filled states and at the Fermi level can be too high.", "These states are calculated without spin–orbit coupling, which would split Te 5p.", "The remaining notes are on the crystal's structure and ground state.", "A partly filled 5f shell has several states in r²SCAN, and a calculation can end in one that is up to 0.1 eV per atom above the lowest, with another gap and another ranking of the magnetic orders. In our tests, r²SCAN's volumes for metals with moments on plutonium ran from 6% too small to 10% too large.", "The ground state's moments on plutonium are the spins alone, without the orbital moments that spin–orbit coupling brings. The real moments on plutonium, and their order, may be quite different, and in many such metals they vanish.", "DFT can miss strong correlation in the 5f bands of plutonium, so the real states at the Fermi level may be quite different.", "r²SCAN+rVV10 can give a metal moments that are too large, or that the real one lacks, and can choose the wrong order."], "caution": "The crystal's structure or ground state is in some doubt; see the notes after the results.", "structure": {"cell": {"a": 7.452, "b": 4.29, "c": 7.918, "beta": 108.01}, "sites": [["Na", "1a", 0, 0, 0], ["Na", "1e", 0.5, 0.5, 0], ["Pu", "1f", 0, 0.5, 0.5], ["Zr", "1g", 0.5, 0, 0.5], ["Te", "2m", 0.2615, 0, 0.7389], ["Te", "2n", 0.2712, 0.5, 0.2704]], "relaxed_in": "r²SCAN+rVV10", "starting_structure": "a calculated one from the Alexandria database"}, "values": {"filled_shells": {"Pu 6d": {"electrons_per_atom": 2.2, "centre_eV": null, "lower_mark_eV": null, "upper_mark_eV": -1.8}, "Pu 5f": {"electrons_per_atom": 5.5, "centre_eV": -1.0, "lower_mark_eV": -2.1, "upper_mark_eV": -0.2}, "Zr 4d": {"electrons_per_atom": 2.8, "centre_eV": -2.82, "lower_mark_eV": null, "upper_mark_eV": -0.2}, "Te 5s": {"electrons_per_atom": 1.7, "centre_eV": -11.45, "lower_mark_eV": -11.9, "upper_mark_eV": -10.4}, "Te 5p": {"electrons_per_atom": 4.6, "centre_eV": -3.06, "lower_mark_eV": -4.4, "upper_mark_eV": -1.9}}, "states_at_the_fermi_level_per_eV_per_atom": 0.45, "mean_states_per_eV_per_atom_in_ranges_from_the_fermi_level": {"−1.5 to 0 eV": 0.48, "−0.3 to 0 eV": 0.59, "0 to 0.3 eV": 0.43, "0 to 1.5 eV": 0.59}, "shares_at_the_fermi_level_percent": {"Pu 5f": 55, "Zr 4d": 28, "Te 5p": 8, "Pu 6d": 5, "the rest": 3}, "states_at_the_fermi_level_per_eV_per_atom_of_its_element": {"Pu 6d": 0.2, "Pu 5f": 1.96, "Zr 4d": 1.0, "Te 5s": 0.004, "Te 5p": 0.075}}, "ground_state": {"method": "r²SCAN+rVV10", "program": "our DFT code", "energy_above_hull_meV_per_atom": 19, "magnetic_order": "antiferromagnetic", "kind_of_order_is_decided_in_this_method": false}, "notes_on_the_results": {"notes": ["Part of Pu 6d lies far down, among the s bands, which pull its lower mark down to −11.5 eV, and can pull its centre too, which comes out at −4.45 eV, so neither is given as a value.", "Part of Zr 4d lies far down, among the s bands, which pull its lower mark down to −6.8 eV, so that isn't given as a value.", "Within 1.5 eV of the Fermi level the density of states, per eV and atom and averaged over about 0.1 eV, is highest (1.17) at −1.05 eV. It stays above half of that from −1.18 to −0.98 eV. Within 1.5 eV of the Fermi level it is lowest (0.14) at −0.85 eV.", "The remaining notes are on the crystal's structure and ground state.", "The magnetic order is undecided, since the lowest states are too close to rank with confidence."]}, "run_times": {"this_property": ["Our DFT code, r²SCAN+rVV10 single point with density of states (16 atoms, 120 k-points, 675-point k-mesh for the density of states, spin-polarised): 13 min on 16 vCPUs (Intel Xeon)."]}}